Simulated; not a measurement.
{"formula": "C15H17F2NO2", "space_group": "P2_1", "property": "spin–orbit splittings at the band edges", "method": {"name": "r²SCAN with spin–orbit coupling", "program": "dft", "known_error": "In our tests on 11 semiconductors with no atom heavier than tellurium, r²SCAN's split-off energies were typically 5% under the measured ones (in Carrier and Wei, arXiv:cond-mat/0403409), while its gaps are usually too narrow, and its spin splittings have had only one test against measurement (Sakano et al., arXiv:1205.3005)."}, "notes": ["The bands, and so the gap, were made self-consistent with spin–orbit coupling, with no atom moved.", "Coordinates of k are in the reciprocal axes of the conventional cell.", "The remaining notes are on the crystal's structure and ground state.", "In a crystal of molecules, the gap in r²SCAN+rVV10 was typically 35 to 45% narrower than by G₀W₀ in our tests."], "structure": {"cell": {"a": 7.509, "b": 7.497, "c": 11.363, "beta": 93.56}, "sites": [["C", "2a", 0.0175, -0.0132, 0.1323], ["C", "2a", 0.0372, 0.2973, 0.2063], ["C", "2a", 0.0953, 0.4406, 0.7863], ["C", "2a", 0.0997, 0.1627, 0.133], ["C", "2a", 0.1144, 0.4658, 0.2068], ["C", "2a", 0.1286, 0.7639, 0.7271], ["C", "2a", 0.1365, 0.5661, 0.6886], ["C", "2a", 0.239, 0.2001, 0.0606], ["C", "2a", 0.2524, 0.5, 0.1348], ["C", "2a", 0.2761, 0.4403, 0.5182], ["C", "2a", 0.2895, 0.8168, 0.8088], ["C", "2a", 0.3126, 0.3686, 0.0614], ["C", "2a", 0.3834, 0.9568, 0.364], ["C", "2a", 0.4465, 0.4448, 0.701], ["C", "2a", 0.4465, 0.4485, 0.4541], ["H", "2a", 0.0278, 0.5527, 0.6194], ["H", "2a", 0.0538, 0.8929, 0.0651], ["H", "2a", 0.0671, 0.5707, 0.2626], ["H", "2a", 0.1522, 0.3075, 0.7865], ["H", "2a", 0.1692, 0.505, 0.4647], ["H", "2a", 0.2241, 0.8506, 0.5806], ["H", "2a", 0.2358, 0.2996, 0.5299], ["H", "2a", 0.2801, 0.9589, 0.8284], ["H", "2a", 0.2953, 0.7418, 0.8914], ["H", "2a", 0.2901, 0.0988, 0.0037], ["H", "2a", 0.2751, 0.8856, 0.3158], ["H", "2a", 0.3445, 0.097, 0.374], ["H", "2a", 0.4125, 0.794, 0.7649], ["H", "2a", 0.418, 0.3024, 0.7162], ["H", "2a", 0.4336, 0.3698, 0.3733], ["H", "2a", 0.4671, 0.5082, 0.7871], ["H", "2a", 0.4756, 0.5874, 0.4328], ["O", "2a", 0.1199, 0.8744, 0.6257], ["O", "2a", 0.4057, 0.8743, 0.477], ["N", "2a", 0.3024, 0.5321, 0.6309], ["F", "2a", 0.3298, 0.6616, 0.1341], ["F", "2a", 0.4429, 0.4087, 0.9901]], "relaxed_in": "r²SCAN+rVV10", "starting_structure": "a measured one from the Crystallography Open Database"}, "values": {"r²SCAN_gap_without_the_coupling_eV": 2.8, "r²SCAN_gap_with_the_coupling_eV": 2.8, "valence_top_at": "zone-boundary point k = (0.5, 0, −0.5)", "conduction_bottom_at": "zone-boundary point k = (0.5, 0, −0.5)", "valence_spin_splitting_meV": 0, "valence_spin_splitting_coefficient_α_eV_Å": "under 0.05", "conduction_spin_splitting_meV": 0, "conduction_spin_splitting_coefficient_α_eV_Å": "under 0.05"}, "ground_state": {"method": "r²SCAN+rVV10", "program": "dft", "energy_above_hull_meV_per_atom": 253, "magnetic_order": "none"}, "notes_on_the_results": {"notes": ["Without the coupling, neither edge is a threefold level that lies clear of the other bands, so no split-off energy is given.", "Spins at the valence edge: the band's two branches lie within 1 meV of each other. Near the zone-boundary point k = (0.5, 0, −0.5) they have no splitting that is linear in k, or one with a coefficient under 0.05 eV Å.", "Spins at the conduction edge: the band's two branches lie within 1 meV of each other. Near the zone-boundary point k = (0.5, 0, −0.5) they have no splitting that is linear in k, or one with a coefficient under 0.05 eV Å.", "The remaining notes are on the crystal's structure and ground state.", "Its volume ends 7% smaller than in the measured structure from which it began. The calculation leaves out thermal and zero-point expansion."]}, "run_times": {"this_property": ["r²SCAN single point, 2 runs (74 atoms): 17 s (75 k-points) and 18 s (18 k-points) on 16 vCPUs.", "r²SCAN single point with band energies, 2 runs (74 atoms, 18 k-points): 19 s (bands at 28 k-points) and 58 s (bands at 70 k-points) on 16 vCPUs.", "r²SCAN+SOC single point with band energies (74 atoms, 18 k-points, with a search for the band edges over many further k-points): 2.1 min on 16 vCPUs (AMD EPYC).", "Together these used 63 vCPU-minutes."]}}